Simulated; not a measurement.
{"formula": "C10H9NO2Se", "space_group": "P-1", "property": "refractive index and optical absorption", "method": {"name": "r²SCAN+rVV10 by independent particles, moved to HSE06's gap, without excitons, local fields, phonons or spin–orbit coupling", "program": "dft", "known_error": "In our tests on three crystals of molecules or rare-gas atoms the refractive index was 6 to 9% too high, partly because their relaxed cells are denser than the measured ones."}, "notes": ["Local fields, which are strong in a molecule or a molecular ion, would lower the index most along its bonds, and can halve the birefringence, though they hardly changed a carbonate's.", "The onsets rest on HSE06's gap, which is too narrow in such crystals, and leave out excitons, which lower a real edge and so take back much of that error, or reverse it. In our two tests, that gap lay 0.3 and 0.4 eV above the measured edge of absorption.", "Coordinates of k are in the reciprocal axes of the conventional cell.", "The remaining notes are on the crystal's structure and ground state.", "In a crystal of molecules, the gap in r²SCAN+rVV10 was typically 35 to 45% narrower than by G₀W₀ in our tests."], "values": {"refractive_index_at_long_wavelengths": 1.88, "electronic_permittivity": 3.52, "refractive_index_at_589_nm": 1.95, "refractive_index_at_589_nm_by_polarisation": {"at 32° from b": 1.59, "at 22° from a": 2.06, "at 55° from c": 2.15}, "birefringence_at_long_wavelengths": 0.484, "birefringence_at_589_nm": 0.566, "abbe_number": 15, "onset_of_direct_absorption_at_1_per_μm_eV": 3.38, "onset_above_band_gap_eV": 0.1, "onset_of_direct_absorption_at_10_per_μm_eV": 3.65, "direct_absorption_at_589_nm_per_μm": 0, "efficiency_of_an_ideal_solar_cell_0.5_μm_thick_by_direct_absorption_percent": 1.8}, "structure": {"cell": {"a": 6.739, "b": 7.82, "c": 9.505, "alpha": 72.33, "beta": 74.75, "gamma": 71.13}, "sites": [["C", "2i", 0.017, 0.4549, 0.316], ["C", "2i", 0.043, 0.3257, 0.9182], ["C", "2i", 0.1188, 0.4408, 0.7844], ["C", "2i", 0.1112, 0.9787, 0.2802], ["C", "2i", 0.1677, 0.6849, 0.0505], ["C", "2i", 0.1711, 0.2128, 0.0332], ["C", "2i", 0.2282, 0.4651, 0.2815], ["C", "2i", 0.3061, 0.5793, 0.1495], ["C", "2i", 0.3366, 0.9381, 0.2997], ["C", "2i", 0.3935, 0.7847, 0.4365], ["H", "2i", 0.0369, 0.6366, 0.5798], ["H", "2i", 0.2828, 0.4476, 0.7612], ["H", "2i", 0.2952, 0.8207, 0.5398], ["H", "2i", 0.3349, 0.381, 0.3592], ["H", "2i", 0.3584, 0.0689, 0.3046], ["H", "2i", 0.3738, 0.6536, 0.4314], ["H", "2i", 0.4419, 0.9073, 0.196], ["H", "2i", 0.4697, 0.5869, 0.1226], ["H", "2i", 0.4394, 0.2357, 0.5606], ["O", "2i", 0.022, 0.0958, 0.6321], ["O", "2i", 0.3567, 0.2064, 0.0283], ["N", "2i", 0.0501, 0.1115, 0.1524], ["Se", "2i", 0.2332, 0.8522, 0.8657]], "relaxed_in": "r²SCAN+rVV10", "starting_structure": "a measured one from the Crystallography Open Database"}, "ground_state": {"method": "r²SCAN+rVV10", "program": "dft", "energy_above_hull_meV_per_atom": 203, "magnetic_order": "none"}, "notes_on_the_results": {"notes": ["Every transition is moved up by 0.74 eV, which makes the least direct gap 3.33 eV, as in HSE06. The band gap in HSE06 is 3.28 eV, and without phonons nothing is absorbed between the two.", "The transition across r²SCAN+rVV10's least direct gap, at the zone-boundary point k = (0.5, 0.5, 0), is forbidden or nearly so: its Kane energy 2|p|²/m is under 0.01 eV. The first transition at that point whose mean Kane energy is 1 eV or more lies 0.44 eV higher.", "Some polarisation reaches 1 per μm at 3.36 eV, and at 3.67 eV all of them do, a spread of 0.31 eV. The first polarisation lies at 39° from a and the last at 19° from c, 75° apart.", "Up to 10 eV, the mean ε₂, smoothed by 0.1 eV, has 5 peaks, of which the lowest in energy and the most prominent are 3.4 at 3.8 eV, 4.8 at 5.2 eV, 3.0 at 6.1 eV and 2.2 at 8.4 eV.", "The remaining notes are on the crystal's structure and ground state.", "Its volume ends 8% smaller than in the measured structure from which it began. The calculation leaves out thermal and zero-point expansion."]}, "run_times": {"this_property": ["HSE06 single point with band energies (46 atoms, 24 k-points, bands at 5 k-points): 28 s on 32 vCPUs (Intel Xeon).", "r²SCAN+rVV10 single point with independent-particle optics (46 atoms, 48 k-points, 12-point k-mesh for the optics, 191 bands, k·p interpolation between the k-points): 31 s on 16 vCPUs (AMD EPYC).", "r²SCAN+rVV10 single point with independent-particle optics (46 atoms, 48 k-points, 1 k-point for the optics, 64 empty bands): 31 s on 16 vCPUs (Intel Xeon).", "Together these used 31 vCPU-minutes."]}}